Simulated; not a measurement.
{"formula": "LiYb2F7", "space_group": "Cmm2", "property": "relaxed structure and formation energy", "method": {"name": "r²SCAN", "program": "our DFT code", "known_error": "On oxides and halides in our tests, it missed measured formation enthalpies by 0.07 eV per atom and volumes by 1% on average. Its competing phases and elements may have used any of our builds. Put on one zero, their energies agreed within 0.13 meV per atom in nine of ten, but about one magnetic run in fifty ended in another state."}, "notes": ["A learned potential took the relaxation's first steps, and DFT finished it. No distortion of lower symmetry was looked for, except any that an order of spins or orbitals brings, so the crystal may be unstable against one.", "The values with spin–orbit coupling rest on a further run, with no atom moved and the spins started along c. All the others leave it out. In our tests on six compounds, our DFT code and VASP differed by 0.01 eV per atom on average in the coupling's effect on the formation energy.", "The hull is built from a list of measured and predicted phases of these elements, in the same method. Most of those were relaxed by a learned potential and then loosely by DFT, which in a few left the potential's cell as it was.", "A label such as F1 counts that element's sites, in the structure's order.", "The formation energy is relative to bcc Li, fcc Yb and F₂ molecules.", "Our list of phases has no other structure of this formula, so none was compared.", "r²SCAN binds trivalent Yb too weakly, by about 0.6 eV for each Yb atom beyond its usual error, and divalent YbCl₂ by 0.4, in our tests against measurement. It also puts Yb's filled 4f levels too high, which narrows the gap of a compound of divalent Yb or closes it.", "Its gap is called direct or indirect in the zone of the magnetic cell, which is twice as large as the crystal's primitive cell and folds its bands.", "Beside the open 4f shell of trivalent Ce, Eu or Yb, the gap in r²SCAN usually opens at the 4f levels, and was 4 to 8 times too narrow in our tests on five oxides.", "With spin–orbit coupling a gap in r²SCAN is usually too narrow, so it needn't be nearer the real one than the gap without.", "r²SCAN can choose the wrong magnetic order, or give one to a crystal that really has none."], "structure": {"cell": {"a": 6.866, "b": 10.896, "c": 4.281}, "sites": [["Li", "2a", 0, 0, 0], ["Yb", "4e", 0, 0.3068, 0.0047], ["F", "2b", 0, 0.5, 0.0429], ["F", "4e", 0, 0.2976, 0.5052], ["F", "8f", 0.1858, 0.139, 0.9993]], "relaxed_in": "r²SCAN", "before_relaxation": {"source": "a guess, made by putting other elements into another crystal's structure, and relaxing or resizing it with learned potentials", "space_group": "Cmm2", "cell": {"a": 6.852, "b": 10.847, "c": 4.261}, "sites": [["Li", "2a", 0, 0, 0], ["Yb", "4e", 0, 0.3062, 0.0001], ["F", "2b", 0, 0.5, 0.0118], ["F", "4e", 0, 0.2982, 0.5003], ["F", "8f", 0.1857, 0.1378, 0.9987]]}}, "values": {"formation_energy_eV_per_atom": -3.881, "energy_above_hull_meV_per_atom": 70, "cohesive_energy_eV_per_atom": 5.06, "band_gap_eV": 1.01, "gap_is_direct": false, "least_direct_gap_eV": 1.14, "density_g_per_cm3": 5.04, "volume_Å3_per_atom": 16.01, "magnetic_order": "antiferromagnetic", "kind_of_order_is_decided_in_this_method": true, "net_moment_μB_per_formula_unit": 0.0, "formation_energy_with_spin_orbit_eV_per_atom": -3.905, "band_gap_with_spin_orbit_eV": 0.83, "dimensions_of_bonding": 3, "is_polar": true, "nearest_neighbours_Å": {"Li–F": 1.98, "Yb–F": 2.11}, "neighbours": {"Li": "4 F at 1.98 Å [LiF₄ square, angles 80 to 100°]", "Yb": "7 F at 2.11 to 2.24 Å [YbF₇ pentagonal bipyramid]", "F1": "2 Yb at 2.11 Å (171° apart)", "F2": "2 Yb at 2.14 Å (175° apart)", "F3": "1 Li at 1.98 Å and 2 Yb at 2.23 and 2.24 Å"}, "shortest_distances_of_other_pairs_Å": {"Li–Yb": 3.34, "Yb–Yb": 3.65}, "lowest_mixture_of_other_formulas": [{"formula": "LiYbF4", "space_group": "I4_1/a", "share_of_atoms": 0.6, "formation_energy_eV_per_atom": -3.836, "structure_is_from": "the Materials Project"}, {"formula": "YbF3", "space_group": "Pnma", "share_of_atoms": 0.4, "formation_energy_eV_per_atom": -4.123, "structure_is_from": "the Materials Project"}], "energy_above_that_mixture_meV_per_atom": 70}, "notes_on_the_results": {"notes": ["Through its 4 F, Li shares edges with 2 Yb, and corners with 4 Yb. Through its 7 F, Yb shares edges with 1 Li and 2 Yb, and corners with 2 Li and 3 Yb."]}, "run_times": {"relaxation_and_ground_state": ["The learned potential PET-MAD, first guess at the structure, which DFT may not use (10 atoms): 11 s on 4 vCPUs (Intel Xeon).", "Our DFT code, r²SCAN single point, 21 runs: from 11 s (10 atoms, 45 k-points, light settings) to 79 s (10 atoms, 324 k-points, spin-polarised) on 4 vCPUs (Intel Xeon), summing to 11 min.", "Our DFT code, r²SCAN single point (20 atoms, 162 k-points, spin-polarised): 46 s on 16 vCPUs (Intel Xeon).", "Our DFT code, r²SCAN relaxation (10 atoms, 48 k-points, spin-polarised, 8 steps): 63 s on 4 vCPUs (Intel Xeon).", "Our DFT code, r²SCAN single point with band energies, 3 runs (20 atoms, spin-polarised): from 28 s (24 k-points, bands at 11 k-points) to 1.8 min (162 k-points, bands at 93 k-points) on 16 vCPUs (Intel Xeon), summing to 3.2 min.", "Our DFT code, r²SCAN+SOC single point with band energies, 2 runs (20 atoms, 24 k-points): 56 s (bands at 11 k-points) and 67 s (with a search for the band edges over many further k-points) on 16 vCPUs (Intel Xeon).", "Together these used 2.4 vCPU-hours."]}}